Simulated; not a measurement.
{"formula": "C30H28F4N12O6", "space_group": "P-1", "property": "electric field gradients and quadrupole couplings", "method": {"name": "r²SCAN+rVV10", "program": "dft", "known_error": "In our tests on 74 crystals, 83 quadrupole couplings of various elements lay typically 10% from the measured ones, and within 25% four times in five, though small ones can be far off."}, "notes": ["The gradients are for atoms at rest. Vzz is the tensor's principal value of largest size. A coupling is the size of eQVzz/h, for the isotope's tabulated quadrupole moment Q (Stone, IAEA, INDC(NDS)-0833, 2021). A site's number counts its element's sites in the structure's order.", "Our tests had no ²H, and no ¹⁴N in a molecule. Where water or a CH₃, NH₃ or NH₄ group turns, a measured coupling is an average, and can be far smaller.", "The remaining notes are on the crystal's structure and ground state.", "In a crystal of molecules, the gap in r²SCAN+rVV10 was typically 35 to 45% narrower than by G₀W₀ in our tests."], "caution": "Some of these results are doubtful; see the notes after them.", "structure": {"cell": {"a": 8.339, "b": 9.754, "c": 10.403, "alpha": 76.1, "beta": 86.17, "gamma": 75.84}, "sites": [["C", "2i", 0.0068, 0.1316, 0.1236], ["C", "2i", 0.0429, 0.6502, 0.6298], ["C", "2i", 0.0804, 0.5467, 0.7482], ["C", "2i", 0.1187, 0.193, 0.8932], ["C", "2i", 0.1226, 0.6184, 0.5161], ["C", "2i", 0.1916, 0.9429, 0.197], ["C", "2i", 0.1942, 0.4135, 0.755], ["C", "2i", 0.2258, 0.303, 0.8876], ["C", "2i", 0.2374, 0.4896, 0.5164], ["C", "2i", 0.2679, 0.3891, 0.636], ["C", "2i", 0.3033, 0.9776, 0.6008], ["C", "2i", 0.3303, 0.5458, 0.1552], ["C", "2i", 0.4022, 0.6817, 0.9833], ["C", "2i", 0.4072, 0.2174, 0.9109], ["C", "2i", 0.4207, 0.005, 0.4896], ["H", "2i", 0.0449, 0.2465, 0.3751], ["H", "2i", -0.0074, 0.2531, 0.866], ["H", "2i", 0.0194, 0.5692, 0.8387], ["H", "2i", 0.0987, 0.7771, 0.8894], ["H", "2i", 0.0703, 0.9887, 0.6359], ["H", "2i", 0.1667, 0.122, 0.8258], ["H", "2i", 0.217, 0.4563, 0.9838], ["H", "2i", 0.2617, 0.8472, 0.2631], ["H", "2i", 0.2692, 0.4688, 0.2189], ["H", "2i", 0.3024, 0.4673, 0.4276], ["H", "2i", 0.3729, 0.035, 0.3897], ["H", "2i", 0.4149, 0.1436, 0.0083], ["H", "2i", 0.4143, 0.7455, 0.8842], ["H", "2i", 0.4499, 0.153, 0.8379], ["O", "2i", 0.151, 0.0029, 0.558], ["O", "2i", 0.1708, 0.3701, 0.9933], ["O", "2i", 0.3432, 0.9375, 0.7174], ["N", "2i", 0.0525, 0.0313, 0.2338], ["N", "2i", 0.1125, 0.1035, 0.0255], ["N", "2i", 0.2327, 0.9825, 0.0712], ["N", "2i", 0.305, 0.5899, 0.0225], ["N", "2i", 0.4354, 0.6044, 0.1998], ["N", "2i", 0.4808, 0.6909, 0.0878], ["F", "2i", 0.0861, 0.7151, 0.3994], ["F", "2i", 0.3747, 0.2614, 0.6331]], "relaxed_in": "r²SCAN+rVV10", "starting_structure": "a measured one from the Crystallography Open Database"}, "values": {"sites": {"C1": {"Vzz_1e21_V_per_m2": -2.42, "asymmetry": 0.39}, "C2": {"Vzz_1e21_V_per_m2": 2.05, "asymmetry": 0.22}, "C3": {"Vzz_1e21_V_per_m2": 3.07, "asymmetry": 0.22}, "C4": {"Vzz_1e21_V_per_m2": 3.55, "asymmetry": 0.42}, "C5": {"Vzz_1e21_V_per_m2": -4.4, "asymmetry": 0.79}, "C6": {"Vzz_1e21_V_per_m2": -2.16, "asymmetry": 0.53}, "C7": {"Vzz_1e21_V_per_m2": 1.37, "asymmetry": 0.75}, "C8": {"Vzz_1e21_V_per_m2": 2.49, "asymmetry": 0.07}, "C9": {"Vzz_1e21_V_per_m2": 1.52, "asymmetry": 0.07}, "C10": {"Vzz_1e21_V_per_m2": -4.18, "asymmetry": 0.9}, "C11": {"Vzz_1e21_V_per_m2": 3.55, "asymmetry": 0.75}, "C12": {"Vzz_1e21_V_per_m2": -1.84, "asymmetry": 0.59}, "C13": {"Vzz_1e21_V_per_m2": -2.42, "asymmetry": 0.33}, "C14": {"Vzz_1e21_V_per_m2": 3.56, "asymmetry": 0.39}, "C15": {"Vzz_1e21_V_per_m2": 3.34, "asymmetry": 0.53}, "H1": {"Vzz_1e21_V_per_m2": 2.86, "asymmetry": 0.07, "isotope": "2H", "quadrupole_coupling_size_MHz": 0.198, "highest_NQR_line_MHz": 0.151}, "H2": {"Vzz_1e21_V_per_m2": 2.7, "asymmetry": 0.08, "isotope": "2H", "quadrupole_coupling_size_MHz": 0.187, "highest_NQR_line_MHz": 0.144}, "H3": {"Vzz_1e21_V_per_m2": 2.74, "asymmetry": 0.04, "isotope": "2H", "quadrupole_coupling_size_MHz": 0.189, "highest_NQR_line_MHz": 0.144}, "H4": {"Vzz_1e21_V_per_m2": 2.84, "asymmetry": 0.08, "isotope": "2H", "quadrupole_coupling_size_MHz": 0.197, "highest_NQR_line_MHz": 0.151}, "H5": {"Vzz_1e21_V_per_m2": 2.03, "asymmetry": 0.13, "isotope": "2H", "quadrupole_coupling_size_MHz": 0.14, "highest_NQR_line_MHz": 0.109}, "H6": {"Vzz_1e21_V_per_m2": 2.6, "asymmetry": 0.07, "isotope": "2H", "quadrupole_coupling_size_MHz": 0.18, "highest_NQR_line_MHz": 0.138}, "H7": {"Vzz_1e21_V_per_m2": 3.02, "asymmetry": 0.18, "isotope": "2H", "quadrupole_coupling_size_MHz": 0.209, "highest_NQR_line_MHz": 0.166}, "H8": {"Vzz_1e21_V_per_m2": 2.86, "asymmetry": 0.08, "isotope": "2H", "quadrupole_coupling_size_MHz": 0.198, "highest_NQR_line_MHz": 0.153}, "H9": {"Vzz_1e21_V_per_m2": 2.9, "asymmetry": 0.1, "isotope": "2H", "quadrupole_coupling_size_MHz": 0.201, "highest_NQR_line_MHz": 0.155}, "H10": {"Vzz_1e21_V_per_m2": 2.97, "asymmetry": 0.08, "isotope": "2H", "quadrupole_coupling_size_MHz": 0.205, "highest_NQR_line_MHz": 0.158}, "H11": {"Vzz_1e21_V_per_m2": 2.84, "asymmetry": 0.03, "isotope": "2H", "quadrupole_coupling_size_MHz": 0.196, "highest_NQR_line_MHz": 0.148}, "H12": {"Vzz_1e21_V_per_m2": 2.69, "asymmetry": 0.09, "isotope": "2H", "quadrupole_coupling_size_MHz": 0.186, "highest_NQR_line_MHz": 0.143}, "H13": {"Vzz_1e21_V_per_m2": 2.72, "asymmetry": 0.1, "isotope": "2H", "quadrupole_coupling_size_MHz": 0.188, "highest_NQR_line_MHz": 0.146}, "H14": {"Vzz_1e21_V_per_m2": 2.71, "asymmetry": 0.08, "isotope": "2H", "quadrupole_coupling_size_MHz": 0.188, "highest_NQR_line_MHz": 0.144}, "O1": {"Vzz_1e21_V_per_m2": 11.8, "asymmetry": 0.07, "isotope": "17O", "quadrupole_coupling_size_MHz": 7.33, "highest_NQR_line_MHz": 2.2}, "O2": {"Vzz_1e21_V_per_m2": 16.3, "asymmetry": 1.0, "isotope": "17O", "quadrupole_coupling_size_MHz": 10.1, "highest_NQR_line_MHz": 2.67}, "O3": {"Vzz_1e21_V_per_m2": -14.5, "asymmetry": 0.15, "isotope": "17O", "quadrupole_coupling_size_MHz": 8.97, "highest_NQR_line_MHz": 2.68}, "N1": {"Vzz_1e21_V_per_m2": -6.64, "asymmetry": 0.21, "Vzz_axis": "at 52° to its shortest bond (to C)", "isotope": "14N", "quadrupole_coupling_size_MHz": 3.28, "highest_NQR_line_MHz": 2.63}, "N2": {"Vzz_1e21_V_per_m2": -6.07, "asymmetry": 0.62, "Vzz_axis": "at 85° to its shortest bond (to C)", "isotope": "14N", "quadrupole_coupling_size_MHz": 3.0, "highest_NQR_line_MHz": 2.71}, "N3": {"Vzz_1e21_V_per_m2": -9.1, "asymmetry": 0.75, "Vzz_axis": "at 33° to its shortest bond (to C)", "isotope": "14N", "quadrupole_coupling_size_MHz": 4.5, "highest_NQR_line_MHz": 4.22}, "N4": {"Vzz_1e21_V_per_m2": -6.87, "asymmetry": 0.2, "Vzz_axis": "at 51° to its shortest bond (to C)", "isotope": "14N", "quadrupole_coupling_size_MHz": 3.4, "highest_NQR_line_MHz": 2.71}, "N5": {"Vzz_1e21_V_per_m2": -9.14, "asymmetry": 0.72, "Vzz_axis": "at 33° to its shortest bond (to C)", "isotope": "14N", "quadrupole_coupling_size_MHz": 4.52, "highest_NQR_line_MHz": 4.2}, "N6": {"Vzz_1e21_V_per_m2": -5.97, "asymmetry": 0.66, "Vzz_axis": "at 88° to its shortest bond (to C)", "isotope": "14N", "quadrupole_coupling_size_MHz": 2.95, "highest_NQR_line_MHz": 2.7}, "F1": {"Vzz_1e21_V_per_m2": 27.4, "asymmetry": 0.19}, "F2": {"Vzz_1e21_V_per_m2": 27.4, "asymmetry": 0.18}}}, "ground_state": {"method": "r²SCAN+rVV10", "program": "dft", "energy_above_hull_meV_per_atom": 298, "magnetic_order": "none"}, "notes_on_the_results": {"notes": ["By Löwdin's projections, N3's p orbital along the axis of Vzz holds 1.54 electrons, and the two across it 1.12 each on average; N4's p orbital along the axis of Vzz holds 1.54 electrons, and the two across it 1.20 each on average; N5's p orbital along the axis of Vzz holds 1.55 electrons, and the two across it 1.12 each on average. These counts move charge from anions to cations, so they compare only between sites with like neighbours, and to about 0.03 electron. In our tests such counts followed large changes of a gradient, but not always those of about 10%.", "Where the asymmetry is near 1, Vzz's sign and axis say little."]}, "run_times": {"this_property": ["r²SCAN+rVV10 single point with electric field gradients (80 atoms, 60 k-points): 62 s on 16 vCPUs (Intel Xeon).", "r²SCAN+rVV10 single point (80 atoms, 60 k-points): 1.7 min on 16 vCPUs (Intel Xeon).", "Together these used 44 vCPU-minutes."]}}